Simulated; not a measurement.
{"formula": "Y12Fe2In3", "space_group": "I4/mmm", "property": "Bader charges", "method": {"name": "r²SCAN, with Bader's analysis of the density", "program": "our DFT code", "known_error": "In our tests on over 100 crystals, our DFT code's and VASP's mean charges of an element differed by 0.01 e in the median, and by about 0.3 e at most, in perchlorates, where our DFT code's match a calculation with all the electrons."}, "notes": ["Sites are numbered by element in the order of the structure's list, and are given only where an element's atoms differ by 0.05 e or more.", "A Bader charge is not an oxidation state: in a salt it's usually smaller, and in an alloy it also counts how the atoms share the space.", "Our own script averages the atoms' charges, and gives any maximum of the density on a bond between two like atoms of a non-metal or metalloid to those atoms.", "Electrons between the atoms, as in an electride, count as an atom's unless the density has a maximum there.", "The remaining notes are on the crystal's structure and ground state.", "r²SCAN puts the magnetic metals Cr, Fe and Co too low in energy beside many of their compounds, so one that has been made can seem unstable, most of all where that element is among its competing phases.", "r²SCAN can give a metal moments that are too large, or that the real one lacks, and can choose the wrong order."], "caution": "The crystal's structure or ground state is in some doubt; see the notes after the results.", "values": {"mean_charges_e": {"Y": 1.03, "Fe": -2.19, "In": -2.47}, "charges_of_unlike_sites_e": {"Y1": 1.16, "Y2": 0.96, "In1": -2.43, "In2": -2.49}, "mean_basin_volumes_Å3": {"Y": 23.0, "Fe": 29.8, "In": 46.7}, "electrons_outside_the_atoms_per_formula_unit": 0.5}, "structure": {"cell": {"a": 9.794, "c": 10.012}, "sites": [["Y", "8h", 0.3076, 0.3076, 0], ["Y", "16n", 0, 0.2483, 0.2026], ["Fe", "4e", 0, 0, 0.383], ["In", "2a", 0, 0, 0], ["In", "4c", 0, 0.5, 0]], "relaxed_in": "r²SCAN", "starting_structure": "a guess, made by putting other elements into another crystal's structure, and relaxing or resizing it with learned potentials"}, "ground_state": {"method": "r²SCAN", "program": "our DFT code", "energy_above_hull_meV_per_atom": 24, "magnetic_order": "antiferromagnetic"}, "notes_on_the_results": {"notes": ["The density has maxima away from the nuclei, whose 0.50 electrons per formula unit belong to no atom.", "The remaining notes are on the crystal's structure and ground state.", "In its magnetic order, a distortion strains the crystal by up to 0.2%, which is averaged out in the structure that is given."]}, "run_times": {"this_property": ["Our DFT code, r²SCAN single point with Bader charges (34 atoms, 96 k-points, spin-polarised): 1.9 min on 16 vCPUs (AMD EPYC)."]}}